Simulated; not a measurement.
{"formula": "Na3Y2ScTe6", "space_group": "C2/m", "property": "effective masses", "method": {"name": "r²SCAN+rVV10 without spin–orbit coupling or phonons, as the bare bands' conductivity masses, averaged over each edge's carriers at 300 K", "program": "The DFT code and BoltzTraP2 26.3.1", "known_error": "In our tests against HSE06 with spin–orbit coupling, r²SCAN's mean masses were 8% off for the electrons of 12 semiconductors and 13% off for the holes of nine, which were mostly too light."}, "notes": ["A carrier's mass is the harmonic mean over directions.", "The distance to the next band is the least at one k-point, among the states within 0.1 eV of the edge.", "Spin–orbit coupling on its heavy atoms can change the masses markedly.", "Coordinates of k are in the reciprocal axes of the conventional cell.", "The remaining notes are on the crystal's structure and ground state.", "The gap in r²SCAN+rVV10 is typically 20 to 30% too narrow, by our tests.", "With spin–orbit coupling a gap in r²SCAN+rVV10 is usually too narrow, so it needn't be nearer the real one than the gap without."], "values": {"electron_mass_mₑ": 0.57, "electron_masses_by_direction_mₑ": {"along b": 0.48, "at 4° from a": 0.51, "at 4° from the normal to the ab plane": 0.81}, "electron_density_of_states_mass_mₑ": 1.4, "effective_density_of_conduction_states_at_300_K_per_cm3": 4.1e+19, "conduction_bottom_at": "zone-boundary point k = (0, 1, 0)", "distance_to_the_next_conduction_band_eV": 0.19, "hole_mass_mₑ": 0.5, "hole_masses_by_direction_mₑ": {"along a": 0.35, "along b": 0.36, "normal to the ab plane": 2.6}, "hole_density_of_states_mass_mₑ": 0.99, "effective_density_of_valence_states_at_300_K_per_cm3": 2.5e+19, "valence_top_at": "Γ", "distance_to_the_next_valence_band_eV": 0.0}, "structure": {"cell": {"a": 7.511, "b": 13.015, "c": 7.834, "beta": 108.65}, "sites": [["Na", "2a", 0, 0, 0], ["Na", "4g", 0, 0.3297, 0], ["Y", "4h", 0, 0.1661, 0.5], ["Sc", "2d", 0, 0.5, 0.5], ["Te", "4i", 0.2555, 0, 0.7316], ["Te", "8j", 0.238, 0.3388, 0.7313]], "relaxed_in": "r²SCAN+rVV10", "starting_structure": "a calculated one from the Alexandria database"}, "ground_state": {"method": "r²SCAN+rVV10", "program": "dft", "energy_above_hull_meV_per_atom": 5, "magnetic_order": "none"}, "notes_on_the_results": {"notes": ["Two bands meet at the valence top, to within 5 meV."]}, "run_times": {"this_property": ["r²SCAN+rVV10 single point with band energies, 6 runs (12 atoms, 3×3×3 k-mesh): from 10 s (bands at 53 k-points) to 25 s (bands at 206 k-points) on 16 vCPUs, summing to 1.8 min.", "BoltzTraP2, band interpolation and Boltzmann transport (12 atoms, 6 bands, 767 irreducible k-points): 39 s on 4 vCPUs (AMD EPYC).", "Together these used 31 vCPU-minutes."]}}